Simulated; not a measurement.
{"formula": "HfTe2", "space_group": "P6_3mc", "property": "relaxed structure and formation energy", "method": {"name": "r²SCAN+rVV10", "program": "dft", "known_error": "On layered crystals in our tests, it missed measured formation enthalpies by 0.08 eV per atom and volumes by 1.9% on average. Its competing phases and elements may have used any of our builds. Put on one zero, their energies agreed within 0.13 meV per atom in nine of ten, but about one magnetic run in fifty ended in another state."}, "notes": ["The values with spin–orbit coupling rest on a further run, with no atom moved. All the others leave it out.", "The hull is built from a list of measured and predicted phases of these elements, in the same method. Most of those were relaxed by a learned potential and then loosely by DFT, which in a few left the potential's cell as it was.", "In our tests the cohesive energies of 22 transition metals missed by 0.4 eV per atom on average, and a compound carries its elements' errors in proportion.", "A label such as Te1 counts that element's sites, in the structure's order.", "The formation energy is relative to hcp Hf and trigonal Te."], "caution": "Some of these results are doubtful; see the notes after them.", "values": {"formation_energy_eV_per_atom": -0.974, "energy_above_hull_meV_per_atom": 7, "cohesive_energy_eV_per_atom": 4.87, "band_gap_eV": 0.0, "states_at_fermi_level_per_eV_per_atom": 0.14, "unenhanced_sommerfeld_coefficient_mJ_per_K2_per_mol_of_atoms": 0.32, "density_g_per_cm3": 7.65, "volume_Å3_per_atom": 31.36, "magnetic_order": "none", "formation_energy_with_spin_orbit_eV_per_atom": -0.972, "band_gap_with_spin_orbit_eV": 0.0, "states_at_fermi_level_with_spin_orbit_per_eV_per_atom": 0.22, "dimensions_of_bonding": 2, "is_polar": true, "nearest_neighbours_Å": {"Hf–Te": 2.88}, "neighbours": {"Hf": "6 Te (3 at 2.88 and 3 at 2.89 Å) [HfTe₆ octahedron]", "Te1": "3 Hf at 2.89 Å", "Te2": "3 Hf at 2.88 Å"}, "shortest_distances_of_other_pairs_Å": {"Hf–Hf": 3.98}, "lowest_mixture_of_other_formulas": [{"formula": "Hf5Te8", "space_group": "C2/m", "share_of_atoms": 0.619, "formation_energy_eV_per_atom": -0.935, "structure_is_by_analogy": true}, {"formula": "HfTe3", "space_group": "P2_1/m", "share_of_atoms": 0.381, "formation_energy_eV_per_atom": -0.728, "structure_is_from": "the Materials Project"}], "energy_above_that_mixture_meV_per_atom": -118}, "structure": {"cell": {"a": 3.977, "c": 13.742}, "sites": [["Hf", "2b", "1/3", "2/3", 0], ["Te", "2a", 0, 0, 0.1273], ["Te", "2b", "1/3", "2/3", 0.3734]], "relaxed_in": "r²SCAN+rVV10", "before_relaxation": {"source": "a calculated one from the Open Quantum Materials Database", "space_group": "Cmc2_1", "cell": {"a": 3.963, "b": 6.857, "c": 14.384}, "sites": [["Hf", "4a", 0, 0.2204, 0], ["Te", "4a", 0, 0.1135, 0.3766], ["Te", "4a", 0, 0.4462, 0.6236]]}}, "notes_on_the_results": {"notes": ["DFT reaches this structure both by itself and after a learned potential has taken the relaxation's first steps. No distortion of lower symmetry was looked for, except any that an order of spins or orbitals brings, so the crystal may be unstable against one.", "The states at the Fermi level are averaged over about 0.1 eV. Its bands overlap so little that this average may be what gives it most of them, so they and the Sommerfeld coefficient are only rough.", "The crystal's relaxation began in space group Cmc2_1 with 6 atoms in the primitive cell, and ended within 0.03 Å of the higher symmetry of space group P6_3mc.", "Through its 6 Te, Hf shares edges with 6 Hf.", "The strongest bonds, judged by their lengths, form layers, and the shortest contact between those is Te–Te at 4.09 Å.", "The crystal lies 7 meV per atom above another structure of this formula, one from the Materials Project in space group P-3m1. That structure has a formation energy of −0.981 eV per atom and 30.8 Å³ per atom, and is listed with 3 atoms in its primitive cell. On its own mesh of k-points, that structure's gap is zero in r²SCAN+rVV10. The Materials Project or the COD lists a sample in that space group.", "No lower state came from starting with parallel spins.", "It has no gap, as the valence and conduction bands overlap, by at least 0.14 eV.", "With spin–orbit coupling it has no gap, as the valence and conduction bands overlap by at least 0.48 eV. Without it there is none, as they overlap by at least 0.14 eV. The two overlaps come from different k-points, so a change in them needn't all be the coupling's.", "Its bands, in r²SCAN+rVV10, touch or overlap only slightly, and that functional can close a real gap."]}, "run_times": {"relaxation_and_ground_state": ["The learned potential PET-MAD, first guess at the structure, which DFT may not use (6 atoms): 12 s on 4 vCPUs (Intel Xeon).", "r²SCAN+rVV10 single point, 5 runs (6 atoms): from 17 s (48 k-points, spin-polarised) to 31 s (225 k-points, spin-polarised, light settings) on 4 vCPUs (AMD EPYC), summing to 1.8 min.", "r²SCAN+rVV10 relaxation, 3 runs (6 atoms): from 8 s (192 k-points, 2 steps) to 23 s (480 k-points, 6 steps) on 16 vCPUs (AMD EPYC), summing to 45 s.", "r²SCAN+rVV10 relaxation, 2 runs (6 atoms, 96 k-points): 25 s (5 steps) and 26 s (6 steps) on 4 vCPUs (AMD EPYC).", "r²SCAN+rVV10 single point with band energies, 2 runs (6 atoms, 300 k-points): 17 s (bands at 277 k-points) and 25 s (bands at 699 k-points) on 16 vCPUs (AMD EPYC).", "r²SCAN+rVV10 single point with band energies, 2 runs (6 atoms, 300 k-points): 21 s (bands at 15 k-points) and 24 s (bands at 26 k-points) on 4 vCPUs (AMD EPYC).", "r²SCAN+rVV10 single point with density of states (6 atoms, 128 k-points, 1,024-point k-mesh for the density of states): 13 s on 16 vCPUs (AMD EPYC).", "r²SCAN+rVV10+SOC single point with density of states (6 atoms, 128 k-points, 1,024-point k-mesh for the density of states): 38 s on 16 vCPUs (AMD EPYC).", "r²SCAN+rVV10+SOC single point with band energies (6 atoms, 128 k-points, bands at 10 k-points): 14 s on 16 vCPUs (AMD EPYC).", "Together these used 55 vCPU-minutes."]}}